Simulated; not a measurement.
{"formula": "CoRuAl2", "space_group": "Fm-3m", "property": "Bader charges", "method": {"name": "r²SCAN, with Bader's analysis of the density", "program": "our DFT code", "known_error": "In our tests on over 100 crystals, our DFT code's and VASP's mean charges of an element differed by 0.01 e in the median, and by about 0.3 e at most, in perchlorates, where our DFT code's match a calculation with all the electrons."}, "notes": ["A Bader charge is not an oxidation state: in a salt it's usually smaller, and in an alloy it also counts how the atoms share the space.", "Our own script averages the atoms' charges, and gives any maximum of the density on a bond between two like atoms of a non-metal or metalloid to those atoms.", "Electrons between the atoms, as in an electride, count as an atom's unless the density has a maximum there."], "caution": "The crystal's structure or ground state is in some doubt; see the notes after the results.", "structure": {"cell": {"a": 5.832}, "sites": [["Co", "4a", 0, 0, 0], ["Ru", "4b", 0.5, 0.5, 0.5], ["Al", "8c", 0.25, 0.25, 0.25]], "relaxed_in": "r²SCAN", "starting_structure": "a calculated one from the Open Quantum Materials Database"}, "values": {"mean_charges_e": {"Co": -1.22, "Ru": -2.85, "Al": 2.04}, "mean_basin_volumes_Å3": {"Co": 15.6, "Ru": 23.9, "Al": 5.0}}, "ground_state": {"method": "r²SCAN", "program": "our DFT code", "energy_above_hull_meV_per_atom": 0, "magnetic_order": "antiferromagnetic"}, "notes_on_the_results": {"notes": ["The remaining notes are on the crystal's structure and ground state.", "Only some starts reach its moments, and DFT often gives such a metal moments that the real one lacks, so this one's may not be real."]}, "run_times": {"this_property": ["Our DFT code, r²SCAN single point with Bader charges, 2 runs (8 atoms, 2,048 k-points, spin-polarised): 21 to 27 s each on 16 vCPUs (AMD EPYC)."]}}